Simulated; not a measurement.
{"formula": "LiTa3O8", "space_group": "C2/c", "property": "surface energy and band edges", "of": {"face": "(0 1 0)", "termination": "2 O, with 2 O at 0.22 Å and Ta at 0.32 Å beneath it as cut"}, "method": {"name": "r²SCAN on a slab, with HSE06 for the band edges that are marked so", "program": "dft", "known_error": "In our tests on ten faces, ionisation energies were on average 0.4 eV off in HSE06 and 0.8 in r²SCAN, and up to 1.1 and 1.7 too low (MgO), and seven faces' affinities 0.3 and 0.4 eV off on average, and up to 0.9 and 1.2; the surface energy is untested."}, "notes": ["The band edges are the crystal's own, and leave out the face's states in the gap.", "The cut breaks 8.4 Li–O (2.38 Å) and 8.4 Ta–O (2.04 Å) bonds per nm², for the two new faces together.", "The slab is bare and stoichiometric. A learned potential (PET-OMat) chose its cut and starting positions, from which r²SCAN relaxed it, with its middle held. A reconstruction may have been missed.", "The values leave out spin–orbit coupling.", "The remaining notes are on the crystal's structure and ground state.", "In a wide-gap oxide of Ti, V, Nb, Ta, Mo or W, the gap in r²SCAN is typically 0 to 15% below the measured edge of absorption, by our tests."], "caution": "Some of these results are doubtful; see the notes after them.", "structure": {"cell": {"a": 9.429, "b": 11.566, "c": 5.045, "beta": 90.94}, "sites": [["Li", "4e", 0, 0.1572, 0.25], ["Ta", "4e", 0, 0.6692, 0.25], ["Ta", "8f", 0.2406, 0.0868, 0.7463], ["O", "8f", 0.1166, 0.3219, 0.0754], ["O", "8f", 0.1167, 0.1969, 0.6048], ["O", "8f", 0.1325, 0.4365, 0.5817], ["O", "8f", 0.1461, 0.0491, 0.064]], "relaxed_in": "r²SCAN", "starting_structure": "a measured one from the Crystallography Open Database", "slab": {"atoms": 72, "thickness_A": 17.3, "surface_cell": {"a": 5.04, "b": 9.43, "gamma": 89.1}}}, "values": {"surface_energy_J_per_m2": 1.2, "ionisation_energy_eV": 8.13, "electron_affinity_eV": 4.2, "ionisation_energy_hse06_eV": 8.91, "electron_affinity_hse06_eV": 3.93, "gap_at_face_eV": 3.79, "filled_surface_states_above_valence_top_eV": 0.14, "tensile_surface_stress_averaged_over_directions_N_per_m": 0.9, "outer_atoms_move_out_from_slab_middle_A": {"O": -0.03}}, "ground_state": {"method": "r²SCAN", "program": "dft", "energy_above_hull_meV_per_atom": 0, "magnetic_order": "none"}, "notes_on_the_results": {"notes": ["The surface stress isn't converged with thickness: a thinner slab gives 0.6 N/m.", "Another cut of this face gives 1.21 J/m².", "The remaining notes are on the crystal's structure and ground state.", "The crystal's relaxation moved far from the starting structure."]}, "run_times": {"this_property": ["The learned potential PET-OMat, first guess at the structure, which DFT may not use (24 atoms): 7 s on 4 vCPUs (AMD EPYC).", "The learned potential PET-OMat, screening and relaxations of candidate slabs, 4 runs: from 3.0 min (at most 128 atoms, 1 face) to 9.3 min (at most 128 atoms, 13 faces) on 16 vCPUs (AMD EPYC), summing to 25 min.", "r²SCAN relaxation in a fixed cell, 8 runs (cell with vacuum): from 26 s (48 atoms, 8 k-points, 7 steps) to 2.2 min (144 atoms, 6 k-points, 9 steps) on 16 vCPUs (AMD EPYC), summing to 7.0 min.", "r²SCAN single point, 10 runs (cell with vacuum): from 12 s (48 atoms, 6 k-points) to 61 s (144 atoms, 6 k-points) on 16 vCPUs (AMD EPYC), summing to 4.2 min.", "r²SCAN single point, 5 runs: from 21 s (24 atoms, 54 k-points) to 36 s (48 atoms, 6 k-points, cell with vacuum) on 4 vCPUs (AMD EPYC), summing to 2.2 min.", "r²SCAN single point with band energies, 4 runs (cell with vacuum): from 45 s (72 atoms, 12 k-points, bands at 22 k-points) to 2.3 min (144 atoms, 6 k-points, bands at 17 k-points) on 16 vCPUs (AMD EPYC), summing to 4.8 min.", "r²SCAN single point with band energies, 2 runs (24 atoms, bands at 1 k-point): 10 s (24 k-points) and 12 s (30 k-points) on 4 vCPUs (AMD EPYC).", "HSE06 single point with band energies (24 atoms, 24 k-points, bands at 3 k-points): 33 s on 16 vCPUs (AMD EPYC).", "HSE06 single point, 3 runs (48 atoms, 6 k-points, cell with vacuum): 5.2 to 7.6 min each on 16 vCPUs (AMD EPYC), summing to 19 min.", "HSE06 single point (96 atoms, 2 k-points, cell with vacuum): 14 min on 32 vCPUs (AMD EPYC).", "Together these used 23 vCPU-hours.", "These runs were for 4 cuts of its faces together."]}}